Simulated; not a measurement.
{"formula": "FeGa3", "space_group": "P4_2/mnm", "property": "the band gap in LAK, TASK, mTASK or HLE17, semilocal stand-ins for a hybrid", "method": {"name": "a meta-GGA made for gaps, starting from the crystal as relaxed in r²SCAN", "program": "VASP 6.6.1", "settings": {"functional": "LAK"}, "run_in": "LAK", "in_general": "Each meta-GGA is self-consistent on the ground state's structure and magnetic order, without spin–orbit coupling. In our tests against measured gaps, mean errors for s–p semiconductors and wide-gap insulators were: TASK +0.1 and −0.5 eV, mTASK +0.4 and +0.5, LAK −0.2 and −2.4, HLE17 −0.3 and −1.7, and r²SCAN −0.6 and −2.5. All were low for oxides with empty d shells, and TASK averaged −0.7 in oxides and fluorides. VASP gives the levels, and our own scripts find the band edges. Any check in GPAW calls Libxc through a wrapper of our own for LAK and HLE17, and makes some of its PAW files afresh."}, "structure": {"cell": {"a": 6.185, "c": 6.495}, "sites": [["Fe", "4f", 0.157, 0.157, 0], ["Ga", "4c", 0, 0.5, 0], ["Ga", "8j", 0.3447, 0.3447, 0.2637]], "relaxed_in": "r²SCAN", "starting_structure": "a measured one from the Crystallography Open Database"}, "values": {"band_gap_in_LAK_in_eV": 0.78, "excess_of_the_least_direct_gap_over_the_band_gap_in_LAK_in_eV": 0.3}, "notes_on_the_results": {"notes": ["Band gap in LAK, by VASP, on the structure that r²SCAN gave: 0.78 eV, indirect, from A to a point near k = (0, 0, 0.4). The least direct gap is 1.07 eV, at a point near k = (0, 0, 0.39). Here k is in the reciprocal axes of the conventional cell.", "Band gap in r²SCAN itself, by our DFT code in the ground state: 0.61 eV, indirect, from A to a point near k = (0, 0, 0.39)."]}, "run_times": {"this_calculation": ["VASP, LAK ground state and band-edge search (16 atoms, 5×5×5 k-mesh): 36 min on 16 vCPUs (AMD EPYC)."]}}